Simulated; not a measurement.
{"fragment": "CH3", "formula": "CH3", "covered_by": "CH2CHCH2*, 3 in the cell, or 3.3 a nm²", "face": "CoAl(110)", "about": "Part of a network of reactions for the thermal atomic layer deposition of CoAl on itself. The slab was cut from the crystal at rev-vdW-DF2's lattice (a = 2.839 Å), and is 6.2 Å thick, with its lowest 50% of atoms held and Al and Co outermost. It's the face that NiAl and RhAl have lowest in rev-vdW-DF2, and its surface energy is 5% above that of CoAl's own lowest, (210), at the middle of the film's range of chemical potentials. In rev-vdW-DF2's tests of this slab with Cl, CO and an adatom, a finer k-mesh than the energies' moved an energy of adsorption by up to 0.02 eV (0.8%), a wider cell (where the site was the same) by 0.006 eV (0.3%), and more held layers by 0.04 eV (1.9%), where the percentages are of those energies' mean size. The clean slab has no moment in rev-vdW-DF2, but r²SCAN+rVV10 has a magnetic state that is 41 meV an atom lower, which isn't used.", "method": "Plane-wave PAW DFT in our DFT code. rev-vdW-DF2 made the structures and vibrations, from starts that learned potentials proposed, and r²SCAN+rVV10, optB88-vdW and RPBE are single points on those structures. optB88-vdW is close kin to rev-vdW-DF2, so their agreement shows little. RPBE has no dispersion, so it binds large fragments too weakly, to the slab and to each other. A star marks what is adsorbed. Energies are electronic, with no zero-point energy unless they say so. PET-MAD ran with D3 dispersion. The slab is Al32Co32, with its lowest 32 atoms held, in a cell of 0.91 nm² by 22.5 Å, with a dipole correction. Its k-mesh is 2×2 shifted for structures and 3×3 shifted for energies, which are extrapolated from a Gaussian smearing of 0.2 eV. Each energy had a search for lower electronic states. rev-vdW-DF2's also tested for a magnet, and the other methods have spin only where it found one. In a bond or a structure the slab's atoms are marked (s) and the layer's (l), and z is from the slab's highest atom under the layer alone. Atoms count as bonded within 1.22 times the sum of their covalent radii plus 0.1 Å, and hollows of different stacking aren't told apart. Wavenumbers are with the slab held still, so by the reduced mass the stretch of a bond to one of its atoms is too low, by up to about half where that atom is much the lighter. The layer is held still too, so the stretch of a heavy atom's bond to one of its light atoms can be several times too low. The layer's copies are spectators, and whatever the equation names is added to them. Every structure has that same count, which stay whole on the slab but are arranged anew, and its energy is taken against the layer alone, as its own search arranged it, which needn't be the lowest way. What is added can squeeze the spectators into the rest of a small cell, which can cost more than on a wide face at this coverage. Only a metal atom that is added, bare or in a complex, may bond to spectators, and not if one of its ligands is their like. Any other bond to one counts as another species, and so as another step. Whether such a layer would form, or last at a process's temperature, isn't tested here.", "the_layer_alone_in_rev-vdW-DF2": {"copies_by_their_bonds": {"C to 1 Co (×3)": 2, "C to 1 Al and 1 Co; C to 1 Co (×2)": 1}}, "known_errors": ["Against 9 binding energies of H, O and small molecules on Ru, Rh and Ir, derived from measurements, the mean absolute error was 0.33 eV (29% of the mean size) in rev-vdW-DF2, 0.49 (43%) in r²SCAN+rVV10, 0.33 (29%) in optB88-vdW and 0.29 (25%) in RPBE. In rev-vdW-DF2, all of them were too strong. RPBE's error is mostly that of NH₃ and two alkanes, which it binds too weakly or not at all. In rev-vdW-DF2, 7 differences between them of over 0.2 eV (0.61 on average) were 25% off, and 100% had the right sign. So rev-vdW-DF2 missed our pass mark (0.2 eV and 25%, with differences under 50% off and 85% right in sign). Trends between faces are barely tested. No measured case had a halogen, a precursor or a large ligand, or was on Mo or a compound.", "That check is of clean faces. Among spectators only two values were checked, water's binding among O on Ru and CO's barrier to burning among O on Rh (with 0.44 of a layer, against the measured 0.5), and the mean absolute error was 0.18 eV (20% of the mean size) in rev-vdW-DF2, 0.33 (37%) in r²SCAN+rVV10, 0.18 (21%) in optB88-vdW and 0.27 (30%) in RPBE. These are too few for a pass.", "A lower arrangement may exist. A fragment that is no step's reactant has seldom had such a start.", "Of 161 random states and tops on covered faces, a search twice as long from another seed found one lower by over 0.1 eV for 29 (18%), by 1.12 eV at most, and only a higher one for 25. It found one for 1 of the 2 that had none.", "In 14 random cases with no spin in the narrower cells, VASP's r²SCAN+rVV10 gave the saddles' heights over their two ends within 0.008 eV of this program's on average (1.0% of their mean size), and 0.04 eV at worst."], "search": "The learned potential PET-MAD relaxed 72 starts, and then 32 changes to the lowest. Some were set aside, as a spectator broke up (14 starts); it bonded to a spectator (3 starts). Another learned potential relaxed the lowest again. DFT relaxed 5 of the proposed structures.", "reaction": "CH3(g) → CH3*", "its_energy_eV": {"covered": {"rev-vdW-DF2": -2.29, "r²SCAN+rVV10": -2.34, "optB88-vdW": -2.2, "RPBE": -1.6, "range": "0.74 eV, 35% of their mean size (0.14 eV without RPBE)", "signs": "agree"}, "clean": {"rev-vdW-DF2": -2.3, "r²SCAN+rVV10": -2.32, "optB88-vdW": -2.18, "RPBE": -1.69}}, "rise_from_the_clean_face_eV": {"rev-vdW-DF2": 0.01, "r²SCAN+rVV10": -0.02, "optB88-vdW": -0.02, "RPBE": 0.09, "range": "0.11 eV, of values near zero (0.03 eV without RPBE)", "signs": "too near zero to tell"}, "in_rev-vdW-DF2": {"bonded": "C to 1 Al and 2 Co", "bonded_on_the_clean_face": "C to 1 Al and 2 Co", "bonds_to_the_slab_Å": {"C1–Co(s)": [2.19, 2.2], "C1–Al(s)": [2.2]}, "own_bonds_Å": {"C1–H2": 1.13, "C1–H3": 1.11, "C1–H4": 1.12}, "bader_charge_e": -0.6, "bader_charges_e": {"C1": -0.63, "H2": 0.01, "H3": -0.0, "H4": 0.03}, "work_function_eV": {"the_layer_alone": 4.0, "with_it": 3.82}, "wavenumbers_cm-1": "217 246 329 333 516 568 1145 1300 1349 2699 2799 2875", "to_the_nearest_spectators_Å": ["H3–H(l) 2.11", "H3–H(l) 2.37", "H2–H(l) 2.45"], "structure_Å": "C1 0.00 0.00 1.50; H2 1.00 0.43 1.78; H3 -0.74 0.57 2.10; H4 -0.01 -1.04 1.91; Al(s) -1.24 0.81 -0.12; Co(s) -0.27 -1.44 -0.14; Co(s) 1.24 0.68 -0.17; H(l) -2.83 0.47 2.37; H(l) -0.28 2.89 2.20; H(l) 2.64 2.14 2.42"}, "run_times": ["a search for a fragment's layers with the learned potential PET-MAD (128 atoms): 2,204 s on 16 vCPUs (AMD EPYC).", "anneals by molecular dynamics, and relaxations with a learned potential, and not DFT (88 atoms): 140 s on one shared H100.", "relaxations with a learned potential, and not DFT, 2 runs (88 to 92 atoms): 2 s each on one shared H100.", "rev-vdW-DF2 relaxation of a slab in our DFT code, 10 runs (88 to 92 atoms): 60 to 209 s each on 16 vCPUs (AMD EPYC, Intel Xeon).", "rev-vdW-DF2 single point on a slab in our DFT code, with a search for lower electronic states, 4 runs (88 to 92 atoms): 19 to 1,190 s each on 16 vCPUs (AMD EPYC, Intel Xeon).", "a search for a fragment's poses with the learned potential PET-MAD (68 atoms): 111 s on 16 vCPUs (AMD EPYC).", "a search for a fragment's poses among spectators with the learned potential PET-MAD (92 atoms): 320 s on 16 vCPUs (Intel Xeon).", "r²SCAN+rVV10 single point on a slab in our DFT code, with a search for lower electronic states, 2 runs (88 to 92 atoms): 77 to 159 s each on 16 vCPUs (AMD EPYC, Intel Xeon).", "optB88-vdW single point on a slab in our DFT code, with a search for lower electronic states, 2 runs (88 to 92 atoms): 42 s each on 16 vCPUs (Intel Xeon).", "RPBE single point on a slab in our DFT code, with a search for lower electronic states, 2 runs (88 to 92 atoms): 21 to 42 s each on 16 vCPUs (AMD EPYC, Intel Xeon).", "rev-vdW-DF2 force constants of an adsorbate by finite differences in our DFT code (92 atoms): 440 s on 16 vCPUs (Intel Xeon)."]}